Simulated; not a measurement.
{"formula": "KNaZn2P2", "space_group": "P-3m1", "property": "effective masses", "method": {"name": "r²SCAN without spin–orbit coupling or phonons, as the bare bands' conductivity masses, averaged over each edge's carriers at 300 K", "program": "The DFT code and BoltzTraP2 26.3.1", "known_error": "In our tests against HSE06 with spin–orbit coupling, r²SCAN's mean masses were 8% off for the electrons of 12 semiconductors and 13% off for the holes of nine, which were mostly too light."}, "notes": ["A carrier's mass is the harmonic mean over directions.", "The distance to the next band is the least at one k-point, among the states within 0.1 eV of the edge.", "Spin–orbit coupling splits a degenerate valence top, and can make the holes' density-of-states mass lighter.", "The remaining notes are on the crystal's structure and ground state.", "The gap in r²SCAN is typically 20 to 30% too narrow, by our tests."], "values": {"electron_mass_mₑ": 0.4, "electron_masses_by_direction_mₑ": {"in the ab plane": 0.32, "along c": 0.71}, "electron_density_of_states_mass_mₑ": 0.46, "effective_density_of_conduction_states_at_300_K_per_cm3": 7.7e+18, "conduction_bottom_at": "Γ", "distance_to_the_next_conduction_band_eV": 0.64, "hole_mass_mₑ": 0.45, "hole_masses_by_direction_mₑ": {"in the ab plane": 0.31, "along c": 7.5}, "hole_density_of_states_mass_mₑ": 1.2, "effective_density_of_valence_states_at_300_K_per_cm3": 3.4e+19, "valence_top_at": "Γ", "distance_to_the_next_valence_band_eV": 0.0}, "structure": {"cell": {"a": 4.035, "c": 9.334}, "sites": [["K", "1a", 0, 0, 0], ["Na", "1b", 0, 0, 0.5], ["Zn", "2d", "1/3", "2/3", 0.2763], ["P", "2d", "1/3", "2/3", 0.7293]], "relaxed_in": "r²SCAN", "starting_structure": "a calculated one from the Open Quantum Materials Database"}, "ground_state": {"method": "r²SCAN", "program": "dft", "energy_above_hull_meV_per_atom": 0, "magnetic_order": "none"}, "notes_on_the_results": {"notes": ["Two bands meet at the valence top, to within 5 meV."]}, "run_times": {"this_property": ["r²SCAN single point with band energies, 3 runs (6 atoms, 72 k-points): from 10 s (bands at 58 k-points) to 13 s (bands at 256 k-points) on 4 vCPUs (Intel Xeon), summing to 35 s.", "r²SCAN single point with band energies, 2 runs (6 atoms, 72 k-points, bands at 320 k-points): 8 s each on 16 vCPUs (Intel Xeon).", "BoltzTraP2, band interpolation and Boltzmann transport (6 atoms, 6 bands, 463 irreducible k-points): 8 s on 4 vCPUs (AMD EPYC).", "Together these used 7.1 vCPU-minutes."]}}